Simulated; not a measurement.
{"material": "amorphous Mg₀.₈Hf₀.₂O₀.₈₇N₀.₂₂ on Ge", "family": "amorphous insulators on silicon, germanium and other cubic channels", "design": {"channel": "Ge", "host": "Mg", "guest": "Hf", "share": 0.2, "nitrogen": 0.2}, "what": "one periodic stack of amorphous Mg₀.₈Hf₀.₂O₀.₈₇N₀.₂₂ and Ge(001), with two interfaces", "formula": "Hf15Mg60Ge88N20O76", "method": "A stack is periodic, with two abrupt interfaces on Ge(001), and has no native oxide, interlayer, hydrogen or fixed charge. The insulator has just enough extra anions to take the electrons of the faces' cut bonds. The insulator was melted and quenched between the faces by the learned potential PET-MAD, with every mass set to 25 u, under restraints that keep the channel whole, its back bonds free of anions, the anions apart and the film unpolarised. Then r²SCAN relaxed it for up to about eight steps at one k-point, with the channel's inner planes held, and lined up the two sides by the potentials at their atoms. The insulator's edges are medians over 6 cells of the glass alone, which PET-MAD quenched and r²SCAN relaxed. They are from PBE0 with 1/ε∞ of exact exchange, in one snapshot of PET-MAD's zero-point and 300 K vibrations. The channel's edges are HSE06's at r²SCAN's lattice, with the valence edge raised as spin–orbit coupling raises r²SCAN's. The code is our DFT code, but for the channel's lattice and spin–orbit shift and the glass's ε∞, which are VASP's.", "check_against_measurements": {"summary": "This method failed its check, against internal photoemission from one group on 12 channels and photoemission from seven groups on silicon. Between channels, a change in the insulator's conduction edge over the channel's valence edge was 0.68 eV off (root mean square), where 0.5 was allowed and predicting no change gives 0.70. A change of insulator was 0.69 eV off for electrons, against 0.64, and 0.87 for holes, against 0.92. Without silica, both were about twice as far off as predicting no change. Against internal photoemission, the conduction edges of insulators other than silica lay 0.5 eV too low on silicon, on average, and 0.5 eV too high on germanium. Barriers for holes were 0.7 eV too high on average, and Al₂O₃'s and HfO₂'s on silicon 0.9 to 2.3 eV too high. Nine of the alloy channels weren't compared, SiGe among them. The channel's gap, which the barrier for electrons subtracts, is unchecked, as are the density, the permittivity and the bonds.", "properties": {}}, "caveats": ["The potential feels no long-range field, and it sets where the ions near the interface end up, and so the interface's dipole. Melting eight pairs again in r²SCAN moved their mean barriers by up to 0.7 eV, and the standard errors leave that out.", "A stack has a gap if r²SCAN gives it over 0.3 eV at its one k-point. The others are averaged in, and the mean is unsound if they are the majority.", "By our own rule, a cell is partly crystallised if its cations' strongest Bragg peak is over half a perfect crystal's. Glassy ones have 0.15 to 0.4 of it, and some lie between.", "The hybrid's gaps of these glasses can miss those of real films by about 2 eV either way. Silica's is 9.9 eV against a measured 8.9 (Afanas'ev and Stesmans, 2000)."], "this_stack": {"electron_barrier_ev": 1.84, "hole_barrier_ev": 1.783, "r2scan_gap_at_one_k_point_ev": 0.094}, "mean_of_all_stacks": {"electron_barrier_ev": 1.945, "hole_barrier_ev": 1.674, "percent_with_a_gap": 50.0}, "partly_crystallised": false, "strongest_bragg_peak_of_the_cations": 0.319, "mean_atom_of_the_channel_faces": {"bonds_to_insulator_anions": 1.875, "bonds_to_insulator_cations": 0.188, "bonds_along_the_face": 0.125, "share_with_under_four_bonds": 0.0}, "largest_force_left_ev_angstrom": 0.075, "quench_ps": 14.1, "structure_from_learned_potential": {"lattice_angstrom": [[11.361, 0.0, 0.0], [0.0, 11.361, 0.0], [0.0, 0.0, 33.26]], "sites_fractional": [["Ge", 0.9704, 0.988, 0.434], ["Ge", 0.314, 0.2919, 0.4264], ["Ge", 0.0434, 0.5168, 0.431], ["Ge", 0.236, 0.7338, 0.4281], ["Ge", 0.5338, 0.9993, 0.4137], ["Ge", 0.7355, 0.2349, 0.4131], ["Ge", 0.4521, 0.4696, 0.4304], ["Ge", 0.7975, 0.76, 0.4238], ["Ge", 0.1448, 0.3745, 0.3867], ["Ge", 0.3771, 0.1243, 0.3838], ["Ge", 0.1228, 0.8839, 0.3892], ["Ge", 0.375, 0.6236, 0.3844], ["Ge", 0.617, 0.3929, 0.3849], ["Ge", 0.884, 0.1157, 0.3801], ["Ge", 0.6511, 0.859, 0.3772], ["Ge", 0.899, 0.6144, 0.3837], ["Ge", 0.0088, 0.254, 0.3434], ["Ge", 0.2465, 0.0004, 0.3433], ["Ge", 0.0075, 0.7556, 0.3426], ["Ge", 0.2526, 0.5023, 0.3406], ["Ge", 0.503, 0.2539, 0.3415], ["Ge", 0.7549, 0.0025, 0.3376], ["Ge", 0.5015, 0.7468, 0.3415], ["Ge", 0.754, 0.5051, 0.3427], ["Ge", 0.125, 0.125, 0.2989], ["Ge", 0.375, 0.375, 0.2989], ["Ge", 0.125, 0.625, 0.2989], ["Ge", 0.375, 0.875, 0.2989], ["Ge", 0.625, 0.125, 0.2989], ["Ge", 0.875, 0.375, 0.2989], ["Ge", 0.625, 0.625, 0.2989], ["Ge", 0.875, 0.875, 0.2989], ["Ge", 0.0, 0.0, 0.2562], ["Ge", 0.25, 0.25, 0.2562], ["Ge", 0.0, 0.5, 0.2562], ["Ge", 0.25, 0.75, 0.2562], ["Ge", 0.5, 0.0, 0.2562], ["Ge", 0.75, 0.25, 0.2562], ["Ge", 0.5, 0.5, 0.2562], ["Ge", 0.75, 0.75, 0.2562], ["Ge", 0.125, 0.375, 0.2135], ["Ge", 0.375, 0.125, 0.2135], ["Ge", 0.125, 0.875, 0.2135], ["Ge", 0.375, 0.625, 0.2135], ["Ge", 0.625, 0.375, 0.2135], ["Ge", 0.875, 0.125, 0.2135], ["Ge", 0.625, 0.875, 0.2135], ["Ge", 0.875, 0.625, 0.2135], ["Ge", 0.0, 0.25, 0.1708], ["Ge", 0.25, 0.0, 0.1708], ["Ge", 0.0, 0.75, 0.1708], ["Ge", 0.25, 0.5, 0.1708], ["Ge", 0.5, 0.25, 0.1708], ["Ge", 0.75, 0.0, 0.1708], ["Ge", 0.5, 0.75, 0.1708], ["Ge", 0.75, 0.5, 0.1708], ["Ge", 0.125, 0.125, 0.1281], ["Ge", 0.375, 0.375, 0.1281], ["Ge", 0.125, 0.625, 0.1281], ["Ge", 0.375, 0.875, 0.1281], ["Ge", 0.625, 0.125, 0.1281], ["Ge", 0.875, 0.375, 0.1281], ["Ge", 0.625, 0.625, 0.1281], ["Ge", 0.875, 0.875, 0.1281], ["Ge", 0.0039, 0.9951, 0.0835], ["Ge", 0.2559, 0.2495, 0.0835], ["Ge", 0.9983, 0.4993, 0.0863], ["Ge", 0.2557, 0.7521, 0.0843], ["Ge", 0.5056, 0.9946, 0.0831], ["Ge", 0.7553, 0.2472, 0.0825], ["Ge", 0.4946, 0.5021, 0.0832], ["Ge", 0.7442, 0.7622, 0.0849], ["Ge", 0.1237, 0.3778, 0.0432], ["Ge", 0.3896, 0.1238, 0.0404], ["Ge", 0.1406, 0.8806, 0.0402], ["Ge", 0.3769, 0.6363, 0.0375], ["Ge", 0.6285, 0.382, 0.0426], ["Ge", 0.8848, 0.1154, 0.0374], ["Ge", 0.6339, 0.8843, 0.0341], ["Ge", 0.8726, 0.6343, 0.0482], ["Ge", 0.0342, 0.2273, 0.998], ["Ge", 0.2432, 0.0317, 0.9946], ["Ge", 0.0112, 0.7394, 0.0061], ["Ge", 0.2106, 0.5358, 0.0002], ["Ge", 0.5331, 0.237, 0.9979], ["Ge", 0.7421, 0.0356, 0.9839], ["Ge", 0.5354, 0.7269, 0.993], ["Ge", 0.7362, 0.5346, 0.0041], ["Mg", 0.5248, 0.0324, 0.7635], ["Mg", 0.2933, 0.8929, 0.77], ["O", 0.9649, 0.0656, 0.6839], ["Mg", 0.8314, 0.086, 0.6385], ["Mg", 0.5988, 0.5472, 0.8226], ["Mg", 0.2975, 0.103, 0.619], ["Mg", 0.5373, 0.8545, 0.7104], ["Mg", 0.801, 0.4344, 0.8727], ["O", 0.5177, 0.4662, 0.77], ["Hf", 0.6934, 0.3242, 0.5528], ["Mg", 0.3466, 0.4111, 0.7762], ["Mg", 0.5994, 0.6097, 0.4966], ["Mg", 0.9744, 0.5218, 0.7152], ["O", 0.2503, 0.5356, 0.5467], ["O", 0.4484, 0.2761, 0.9533], ["O", 0.98, 0.4515, 0.7682], ["Mg", 0.1791, 0.1153, 0.9101], ["O", 0.5565, 0.765, 0.5211], ["Mg", 0.4577, 0.9559, 0.9309], ["O", 0.7126, 0.1538, 0.6735], ["O", 0.2961, 0.9857, 0.9455], ["O", 0.9621, 0.2908, 0.956], ["Mg", 0.1839, 0.5956, 0.6656], ["Mg", 0.9833, 0.4665, 0.947], ["Hf", 0.6908, 0.9937, 0.8702], ["O", 0.7661, 0.7271, 0.5741], ["Mg", 0.1012, 0.369, 0.8613], ["O", 0.2168, 0.2898, 0.899], ["Mg", 0.54, 0.1227, 0.6632], ["Mg", 0.3809, 0.5837, 0.585], ["N", 0.6632, 0.1724, 0.9708], ["O", 0.6889, 0.4236, 0.6994], ["Hf", 0.0613, 0.2283, 0.676], ["Mg", 0.6182, 0.511, 0.9225], ["O", 0.9559, 0.6155, 0.5221], ["Mg", 0.7902, 0.7983, 0.7513], ["Mg", 0.3806, 0.1814, 0.5227], ["Mg", 0.0272, 0.6022, 0.8664], ["Mg", 0.7001, 0.3212, 0.6515], ["O", 0.5653, 0.2045, 0.5239], ["O", 0.0904, 0.9602, 0.8995], ["O", 0.9669, 0.4165, 0.4626], ["Mg", 0.8754, 0.4787, 0.5098], ["N", 0.7376, 0.4149, 0.8135], ["N", 0.1192, 0.186, 0.7407], ["N", 0.3247, 0.4838, 0.6354], ["Mg", 0.2559, 0.9119, 0.5545], ["O", 0.0358, 0.2294, 0.8282], ["Mg", 0.2794, 0.5378, 0.8992], ["Mg", 0.4392, 0.0461, 0.8506], ["Mg", 0.0419, 0.0003, 0.6255], ["Mg", 0.4572, 0.6437, 0.7574], ["O", 0.9646, 0.4542, 0.8887], ["O", 0.2958, 0.7315, 0.6574], ["Mg", 0.0797, 0.5934, 0.5592], ["Mg", 0.5655, 0.8156, 0.8092], ["O", 0.2765, 0.1018, 0.8584], ["O", 0.7027, 0.7017, 0.4604], ["O", 0.581, 0.9938, 0.8198], ["Hf", 0.2925, 0.1179, 0.7182], ["Mg", 0.1105, 0.7782, 0.7339], ["Mg", 0.2883, 0.8993, 0.6702], ["O", 0.8584, 0.9168, 0.8536], ["O", 0.5558, 0.0616, 0.9008], ["Mg", 0.2672, 0.6856, 0.5149], ["Mg", 0.9352, 0.2467, 0.48], ["O", 0.3259, 0.3005, 0.5622], ["O", 0.9327, 0.7281, 0.896], ["Mg", 0.6875, 0.8478, 0.4938], ["O", 0.2866, 0.7109, 0.89], ["O", 0.771, 0.2318, 0.4643], ["N", 0.2081, 0.9509, 0.6124], ["Mg", 0.7029, 0.592, 0.6929], ["Mg", 0.897, 0.7492, 0.6173], ["Mg", 0.4489, 0.3241, 0.6072], ["Mg", 0.9383, 0.2878, 0.5813], ["N", 0.4536, 0.5129, 0.4814], ["Mg", 0.2441, 0.8758, 0.8984], ["O", 0.8849, 0.1295, 0.7649], ["Mg", 0.4427, 0.8748, 0.4975], ["N", 0.629, 0.6128, 0.9739], ["Mg", 0.4364, 0.6283, 0.6595], ["Hf", 0.696, 0.5708, 0.59], ["Hf", 0.7894, 0.725, 0.8531], ["O", 0.5143, 0.3026, 0.6657], ["O", 0.3471, 0.7542, 0.5669], ["Mg", 0.9824, 0.2806, 0.7732], ["O", 0.8652, 0.3079, 0.5299], ["O", 0.3166, 0.7928, 0.4698], ["O", 0.5567, 0.957, 0.4646], ["O", 0.9559, 0.8554, 0.7513], ["Mg", 0.3435, 0.2766, 0.8612], ["Mg", 0.2766, 0.3038, 0.953], ["N", 0.2332, 0.2074, 0.6629], ["O", 0.3028, 0.2705, 0.4792], ["Mg", 0.1275, 0.5616, 0.7815], ["O", 0.3026, 0.5724, 0.7692], ["N", 0.6153, 0.1991, 0.7605], ["Mg", 0.7581, 0.8973, 0.5761], ["O", 0.7094, 0.5045, 0.5291], ["O", 0.6785, 0.9319, 0.7343], ["Mg", 0.9202, 0.0889, 0.8239], ["O", 0.6372, 0.8198, 0.8709], ["Mg", 0.2162, 0.4052, 0.5915], ["O", 0.5663, 0.4176, 0.581], ["O", 0.0766, 0.6116, 0.979], ["Hf", 0.9396, 0.8904, 0.9155], ["O", 0.7065, 0.1728, 0.5891], ["O", 0.5365, 0.6391, 0.6084], ["O", 0.068, 0.0045, 0.8032], ["O", 0.1365, 0.7865, 0.5363], ["Mg", 0.7453, 0.0993, 0.7302], ["Hf", 0.0255, 0.0213, 0.7394], ["N", 0.0053, 0.3992, 0.6733], ["O", 0.5997, 0.923, 0.6], ["O", 0.2678, 0.3025, 0.8105], ["N", 0.0527, 0.6488, 0.6192], ["O", 0.8348, 0.626, 0.7286], ["O", 0.3398, 0.0645, 0.7785], ["N", 0.1628, 0.1587, 0.9731], ["O", 0.8853, 0.9277, 0.6142], ["Mg", 0.5172, 0.7869, 0.5781], ["O", 0.4597, 0.5485, 0.9008], ["O", 0.7885, 0.9902, 0.9302], ["Mg", 0.0138, 0.7493, 0.4954], ["O", 0.9867, 0.1708, 0.6193], ["Mg", 0.0212, 0.8307, 0.8087], ["N", 0.1864, 0.9451, 0.7194], ["O", 0.4675, 0.675, 0.8278], ["O", 0.7659, 0.1432, 0.8465], ["Mg", 0.6581, 0.1075, 0.4841], ["O", 0.3757, 0.2981, 0.7302], ["O", 0.701, 0.9897, 0.5281], ["N", 0.7036, 0.6951, 0.7968], ["O", 0.8188, 0.471, 0.9648], ["O", 0.6185, 0.1303, 0.4229], ["Mg", 0.3355, 0.3521, 0.6764], ["N", 0.9356, 0.6635, 0.8177], ["Mg", 0.1962, 0.7673, 0.6073], ["Hf", 0.5729, 0.0674, 0.5686], ["O", 0.1092, 0.6186, 0.7184], ["O", 0.0473, 0.4216, 0.5827], ["O", 0.4041, 0.8947, 0.8763], ["N", 0.1776, 0.5287, 0.8456], ["O", 0.1804, 0.774, 0.7918], ["Hf", 0.1892, 0.1468, 0.8074], ["O", 0.7046, 0.5853, 0.8758], ["O", 0.3979, 0.0095, 0.5349], ["Hf", 0.5593, 0.3409, 0.7287], ["O", 0.7997, 0.6134, 0.6419], ["Hf", 0.8331, 0.5549, 0.7849], ["O", 0.0119, 0.0964, 0.468], ["Hf", 0.4661, 0.7225, 0.8883], ["Mg", 0.7885, 0.3031, 0.9529], ["Mg", 0.285, 0.6599, 0.8245], ["O", 0.6884, 0.353, 0.9076], ["Hf", 0.9457, 0.4956, 0.6274], ["O", 0.4898, 0.7957, 0.9468], ["Hf", 0.6562, 0.255, 0.8176], ["O", 0.5092, 0.2462, 0.8523], ["O", 0.9512, 0.8394, 0.9716], ["Mg", 0.3331, 0.4147, 0.5138], ["N", 0.1284, 0.6385, 0.4545], ["O", 0.2379, 0.4703, 0.953], ["Mg", 0.5711, 0.2305, 0.9126], ["N", 0.7956, 0.4054, 0.6026], ["N", 0.429, 0.0126, 0.6941], ["N", 0.8859, 0.8624, 0.4562], ["O", 0.5463, 0.6757, 0.7019], ["O", 0.4621, 0.1435, 0.6081], ["O", 0.4541, 0.8315, 0.7628]]}, "structure_after_r2scan": {"lattice_angstrom": [[11.361, 0.0, 0.0], [0.0, 11.361, 0.0], [0.0, 0.0, 33.26]], "sites_fractional": [["Ge", 0.9568, 0.985, 0.4373], ["Ge", 0.3044, 0.2853, 0.4277], ["Ge", 0.0319, 0.5094, 0.4333], ["Ge", 0.2237, 0.7247, 0.4312], ["Ge", 0.526, 0.9951, 0.4154], ["Ge", 0.7231, 0.2302, 0.4161], ["Ge", 0.4406, 0.4616, 0.4332], ["Ge", 0.787, 0.7555, 0.4267], ["Ge", 0.1372, 0.3711, 0.3883], ["Ge", 0.3708, 0.1192, 0.3851], ["Ge", 0.1155, 0.8804, 0.3902], ["Ge", 0.369, 0.621, 0.3856], ["Ge", 0.6108, 0.3906, 0.3856], ["Ge", 0.8761, 0.1151, 0.3814], ["Ge", 0.6449, 0.8564, 0.3794], ["Ge", 0.8906, 0.6117, 0.386], ["Ge", 0.0048, 0.251, 0.3438], ["Ge", 0.2423, 0.9962, 0.3436], ["Ge", 0.002, 0.7507, 0.3438], ["Ge", 0.2482, 0.4985, 0.3417], ["Ge", 0.4988, 0.2497, 0.3426], ["Ge", 0.7505, 0.9978, 0.3389], ["Ge", 0.4976, 0.7436, 0.3421], ["Ge", 0.7503, 0.5015, 0.3431], ["Ge", 0.125, 0.125, 0.2989], ["Ge", 0.375, 0.375, 0.2989], ["Ge", 0.125, 0.625, 0.2989], ["Ge", 0.375, 0.875, 0.2989], ["Ge", 0.625, 0.125, 0.2989], ["Ge", 0.875, 0.375, 0.2989], ["Ge", 0.625, 0.625, 0.2989], ["Ge", 0.875, 0.875, 0.2989], ["Ge", 0.0, 0.0, 0.2562], ["Ge", 0.25, 0.25, 0.2562], ["Ge", 0.0, 0.5, 0.2562], ["Ge", 0.25, 0.75, 0.2562], ["Ge", 0.5, 0.0, 0.2562], ["Ge", 0.75, 0.25, 0.2562], ["Ge", 0.5, 0.5, 0.2562], ["Ge", 0.75, 0.75, 0.2562], ["Ge", 0.125, 0.375, 0.2135], ["Ge", 0.375, 0.125, 0.2135], ["Ge", 0.125, 0.875, 0.2135], ["Ge", 0.375, 0.625, 0.2135], ["Ge", 0.625, 0.375, 0.2135], ["Ge", 0.875, 0.125, 0.2135], ["Ge", 0.625, 0.875, 0.2135], ["Ge", 0.875, 0.625, 0.2135], ["Ge", 0.0, 0.25, 0.1708], ["Ge", 0.25, 0.0, 0.1708], ["Ge", 0.0, 0.75, 0.1708], ["Ge", 0.25, 0.5, 0.1708], ["Ge", 0.5, 0.25, 0.1708], ["Ge", 0.75, 0.0, 0.1708], ["Ge", 0.5, 0.75, 0.1708], ["Ge", 0.75, 0.5, 0.1708], ["Ge", 0.125, 0.125, 0.1281], ["Ge", 0.375, 0.375, 0.1281], ["Ge", 0.125, 0.625, 0.1281], ["Ge", 0.375, 0.875, 0.1281], ["Ge", 0.625, 0.125, 0.1281], ["Ge", 0.875, 0.375, 0.1281], ["Ge", 0.625, 0.625, 0.1281], ["Ge", 0.875, 0.875, 0.1281], ["Ge", 0.9989, 0.9995, 0.0859], ["Ge", 0.2502, 0.253, 0.0844], ["Ge", 0.9948, 0.5017, 0.0876], ["Ge", 0.2551, 0.7522, 0.0846], ["Ge", 0.5024, 0.9959, 0.0843], ["Ge", 0.7525, 0.2474, 0.0835], ["Ge", 0.4932, 0.5032, 0.0842], ["Ge", 0.7425, 0.7622, 0.0863], ["Ge", 0.1113, 0.3759, 0.0436], ["Ge", 0.3823, 0.1254, 0.0431], ["Ge", 0.1355, 0.8876, 0.0447], ["Ge", 0.3741, 0.6316, 0.0372], ["Ge", 0.627, 0.3825, 0.0442], ["Ge", 0.8754, 0.1126, 0.0389], ["Ge", 0.6262, 0.8788, 0.0359], ["Ge", 0.8708, 0.6356, 0.0495], ["Ge", 0.0249, 0.2183, 0.9988], ["Ge", 0.2364, 0.0307, 0.9993], ["Ge", 0.0057, 0.7536, 0.0111], ["Ge", 0.1978, 0.5375, 0.0031], ["Ge", 0.5229, 0.2394, 0.0018], ["Ge", 0.7261, 0.0317, 0.988], ["Ge", 0.5374, 0.7172, 0.9948], ["Ge", 0.743, 0.5274, 0.0058], ["Mg", 0.5, 0.0293, 0.766], ["Mg", 0.2713, 0.8852, 0.7702], ["O", 0.9405, 0.061, 0.6871], ["Mg", 0.811, 0.0754, 0.643], ["Mg", 0.5764, 0.5432, 0.8253], ["Mg", 0.2684, 0.106, 0.6162], ["Mg", 0.5137, 0.8463, 0.7149], ["Mg", 0.781, 0.4319, 0.8765], ["O", 0.4955, 0.4566, 0.7735], ["Hf", 0.6701, 0.3215, 0.5549], ["Mg", 0.3217, 0.4017, 0.7784], ["Mg", 0.5847, 0.6042, 0.4986], ["Mg", 0.9483, 0.5155, 0.7178], ["O", 0.2353, 0.5217, 0.5491], ["O", 0.4358, 0.282, 0.9583], ["O", 0.9581, 0.4476, 0.7719], ["Mg", 0.1387, 0.1275, 0.911], ["O", 0.5399, 0.7577, 0.5239], ["Mg", 0.4443, 0.947, 0.9349], ["O", 0.6894, 0.1421, 0.6771], ["O", 0.2877, 0.9626, 0.955], ["O", 0.9535, 0.2593, 0.9531], ["Mg", 0.1626, 0.5869, 0.6683], ["Mg", 0.9928, 0.433, 0.9452], ["Hf", 0.6617, 0.9899, 0.8722], ["O", 0.749, 0.7202, 0.5775], ["Mg", 0.0855, 0.3687, 0.8577], ["O", 0.1956, 0.2975, 0.9017], ["Mg", 0.5164, 0.1109, 0.6658], ["Mg", 0.3743, 0.5638, 0.5865], ["N", 0.6498, 0.1694, 0.976], ["O", 0.6668, 0.4143, 0.7021], ["Hf", 0.0384, 0.2209, 0.6782], ["Mg", 0.5919, 0.5062, 0.9255], ["O", 0.9385, 0.609, 0.5242], ["Mg", 0.7666, 0.7908, 0.754], ["Mg", 0.3625, 0.1686, 0.5237], ["Mg", 0.0048, 0.6006, 0.8697], ["Mg", 0.6784, 0.309, 0.6543], ["O", 0.5451, 0.1959, 0.5262], ["O", 0.0678, 0.9634, 0.9063], ["O", 0.9546, 0.4111, 0.4656], ["Mg", 0.8567, 0.4733, 0.5116], ["N", 0.7165, 0.4115, 0.818], ["N", 0.0968, 0.1792, 0.7443], ["N", 0.3037, 0.4771, 0.6381], ["Mg", 0.2418, 0.8984, 0.5576], ["O", 0.0111, 0.2229, 0.8313], ["Mg", 0.252, 0.5344, 0.9024], ["Mg", 0.4065, 0.0353, 0.8531], ["Mg", 0.022, 0.9929, 0.6262], ["Mg", 0.4347, 0.6325, 0.7577], ["O", 0.9481, 0.4462, 0.8896], ["O", 0.2719, 0.7272, 0.6626], ["Mg", 0.0615, 0.5875, 0.5615], ["Mg", 0.5407, 0.807, 0.8124], ["O", 0.25, 0.1032, 0.8626], ["O", 0.6928, 0.6967, 0.4637], ["O", 0.5509, 0.9881, 0.8232], ["Hf", 0.2694, 0.1109, 0.7203], ["Mg", 0.0881, 0.7738, 0.7334], ["Mg", 0.2679, 0.8978, 0.6716], ["O", 0.8302, 0.9148, 0.8595], ["O", 0.5326, 0.0609, 0.9048], ["Mg", 0.2533, 0.6742, 0.5187], ["Mg", 0.9203, 0.2431, 0.4829], ["O", 0.3007, 0.2807, 0.5658], ["O", 0.9103, 0.7255, 0.9005], ["Mg", 0.6715, 0.8415, 0.4969], ["O", 0.2614, 0.708, 0.8996], ["O", 0.7567, 0.2272, 0.4673], ["N", 0.1896, 0.9443, 0.6145], ["Mg", 0.6799, 0.5833, 0.6949], ["Mg", 0.8787, 0.7405, 0.6203], ["Mg", 0.4298, 0.3121, 0.6094], ["Mg", 0.9131, 0.2792, 0.5839], ["N", 0.4401, 0.5026, 0.4846], ["Mg", 0.22, 0.8739, 0.9072], ["O", 0.8605, 0.1233, 0.7682], ["Mg", 0.4287, 0.8682, 0.4988], ["N", 0.6323, 0.6027, 0.9764], ["Mg", 0.4126, 0.6243, 0.6617], ["Hf", 0.6769, 0.5658, 0.5927], ["Hf", 0.7647, 0.7221, 0.8574], ["O", 0.4913, 0.2924, 0.668], ["O", 0.3309, 0.74, 0.5714], ["Mg", 0.9574, 0.275, 0.7752], ["O", 0.8425, 0.3025, 0.5324], ["O", 0.3025, 0.7817, 0.4735], ["O", 0.5443, 0.9505, 0.4667], ["O", 0.9333, 0.8483, 0.7532], ["Mg", 0.3202, 0.2718, 0.8632], ["Mg", 0.2637, 0.3029, 0.9552], ["N", 0.2107, 0.1979, 0.6654], ["O", 0.2895, 0.2619, 0.4805], ["Mg", 0.105, 0.5615, 0.782], ["O", 0.2808, 0.5634, 0.7711], ["N", 0.591, 0.1947, 0.7636], ["Mg", 0.74, 0.8898, 0.5792], ["O", 0.6918, 0.4996, 0.5319], ["O", 0.6539, 0.9238, 0.7397], ["Mg", 0.8941, 0.0847, 0.8269], ["O", 0.6108, 0.8161, 0.8741], ["Mg", 0.1957, 0.3969, 0.5936], ["O", 0.534, 0.4159, 0.58], ["O", 0.0868, 0.6388, 0.9858], ["Hf", 0.9165, 0.8883, 0.919], ["O", 0.681, 0.1716, 0.5929], ["O", 0.5208, 0.6335, 0.6129], ["O", 0.0425, 0.9976, 0.8068], ["O", 0.1213, 0.7725, 0.54], ["Mg", 0.7207, 0.0913, 0.7338], ["Hf", 0.0008, 0.0151, 0.7419], ["N", 0.9812, 0.3909, 0.6763], ["O", 0.5815, 0.9162, 0.603], ["O", 0.235, 0.302, 0.8145], ["N", 0.0338, 0.6396, 0.6225], ["O", 0.8088, 0.6195, 0.7319], ["O", 0.315, 0.0568, 0.783], ["N", 0.1592, 0.1561, 0.9763], ["O", 0.8654, 0.9186, 0.6182], ["Mg", 0.4986, 0.7792, 0.581], ["O", 0.4314, 0.5445, 0.9088], ["O", 0.766, 0.9841, 0.9363], ["Mg", 0.9999, 0.742, 0.4978], ["O", 0.9644, 0.1624, 0.6217], ["Mg", 0.0006, 0.8223, 0.8095], ["N", 0.1636, 0.9416, 0.7216], ["O", 0.443, 0.6664, 0.8335], ["O", 0.7381, 0.1405, 0.8497], ["Mg", 0.6438, 0.1017, 0.4871], ["O", 0.3514, 0.2906, 0.7328], ["O", 0.6852, 0.9833, 0.5315], ["N", 0.6805, 0.6891, 0.8013], ["O", 0.8394, 0.4498, 0.9739], ["O", 0.6068, 0.1267, 0.4264], ["Mg", 0.3139, 0.3434, 0.6781], ["N", 0.9116, 0.6608, 0.8219], ["Mg", 0.1788, 0.7567, 0.6105], ["Hf", 0.553, 0.0605, 0.5716], ["O", 0.0842, 0.6118, 0.7209], ["O", 0.0256, 0.4116, 0.5854], ["O", 0.3779, 0.8898, 0.8821], ["N", 0.1577, 0.5326, 0.8481], ["O", 0.1579, 0.7662, 0.7921], ["Hf", 0.163, 0.1396, 0.8092], ["O", 0.6817, 0.581, 0.8801], ["O", 0.3818, 0.998, 0.5375], ["Hf", 0.535, 0.3334, 0.7307], ["O", 0.7812, 0.6053, 0.645], ["Hf", 0.8105, 0.551, 0.7886], ["O", 0.9958, 0.0909, 0.4723], ["Hf", 0.4382, 0.7166, 0.8929], ["Mg", 0.7799, 0.2936, 0.956], ["Mg", 0.2662, 0.6551, 0.8238], ["O", 0.6738, 0.3534, 0.9149], ["Hf", 0.9254, 0.487, 0.6298], ["O", 0.4871, 0.7869, 0.95], ["Hf", 0.6323, 0.2542, 0.8201], ["O", 0.489, 0.2526, 0.8567], ["O", 0.9366, 0.8451, 0.9762], ["Mg", 0.3179, 0.4024, 0.5162], ["N", 0.1177, 0.6299, 0.4576], ["O", 0.1914, 0.4628, 0.9556], ["Mg", 0.5534, 0.2303, 0.9156], ["N", 0.7694, 0.3986, 0.6055], ["N", 0.4102, 0.0047, 0.7006], ["N", 0.8765, 0.8574, 0.459], ["O", 0.5236, 0.6665, 0.7049], ["O", 0.4395, 0.1312, 0.6112], ["O", 0.4286, 0.8159, 0.7666]]}, "definitions": "The barrier for holes is the channel's valence edge less the insulator's, and that for electrons is the insulator's conduction edge less the channel's. By our own rule, the glass's valence edge passes over one filled level for every 20 anions, which in oxides usually puts it 0.2 to 0.7 eV under the highest, and with nitrogen can put it further. Its conduction edge passes over up to as many empty levels that are spread over fewer than ten atoms.", "run_times": ["r²SCAN and HSE06 on the channel's crystal in our DFT code (8 atoms): 44 s on 16 vCPUs (Intel Xeon).", "melt, quench and vibrations of the glass with PET-MAD, 6 runs (125 atoms): 2,542 to 2,784 s each on 4 vCPUs (AMD EPYC).", "r²SCAN relaxation of the glass in our DFT code, 6 runs (125 atoms): 129 to 485 s each on 16 vCPUs (AMD EPYC).", "levels of the glass in our DFT code, once with HSE06 and twice with dielectric-dependent PBE0, 6 runs (125 atoms): 447 to 777 s each on 16 vCPUs (AMD EPYC, Intel Xeon).", "melt and quench of the insulator on the channel with PET-MAD, 10 runs (259 atoms): 1,091 to 1,619 s each on 16 vCPUs (AMD EPYC).", "r²SCAN relaxation of the stack in our DFT code, 10 runs (259 atoms): 233 to 690 s each on 16 vCPUs (AMD EPYC, Intel Xeon)."]}